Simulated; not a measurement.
{"formula": "LaRh3Sb", "space_group": "Imma", "property": "Bader charges", "method": {"name": "r²SCAN, with Bader's analysis of the density", "program": "our DFT code", "known_error": "In our tests on over 100 crystals, our DFT code's and VASP's mean charges of an element differed by 0.01 e in the median, and by about 0.3 e at most, in perchlorates, where our DFT code's match a calculation with all the electrons."}, "notes": ["Sites are numbered by element in the order of the structure's list, and are given only where an element's atoms differ by 0.05 e or more.", "A Bader charge is not an oxidation state: in a salt it's usually smaller, and in an alloy it also counts how the atoms share the space.", "Our own script averages the atoms' charges, and gives any maximum of the density on a bond between two like atoms of a non-metal or metalloid to those atoms.", "Electrons between the atoms, as in an electride, count as an atom's unless the density has a maximum there.", "The values leave out spin–orbit coupling."], "values": {"mean_charges_e": {"La": 1.48, "Rh": -0.53, "Sb": 0.11}, "charges_of_unlike_sites_e": {"Rh1": -0.46, "Rh2": -0.57}, "mean_basin_volumes_Å3": {"La": 20.1, "Rh": 18.7, "Sb": 21.0}}, "structure": {"cell": {"a": 5.639, "b": 7.78, "c": 8.854}, "sites": [["La", "4e", 0, 0.25, 0.4879], ["Rh", "4e", 0, 0.25, 0.8006], ["Rh", "8g", 0.25, 0.0481, 0.25], ["Sb", "4a", 0, 0, 0]], "relaxed_in": "r²SCAN", "starting_structure": "a calculated one from the Alexandria database"}, "ground_state": {"method": "r²SCAN", "program": "our DFT code", "energy_above_hull_meV_per_atom": 78, "magnetic_order": "none"}, "run_times": {"this_property": ["Our DFT code, r²SCAN single point with Bader charges (10 atoms, 500 k-points): 62 s on 4 vCPUs (Intel Xeon)."]}}